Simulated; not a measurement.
{"formula": "KNaPdF6", "space_group": "P312", "property": "Bader charges", "method": {"name": "r²SCAN, with Bader's analysis of the density", "program": "our DFT code", "known_error": "In our tests on over 100 crystals, our DFT code's and VASP's mean charges of an element differed by 0.01 e in the median, and by about 0.3 e at most, in perchlorates, where our DFT code's match a calculation with all the electrons."}, "notes": ["A Bader charge is not an oxidation state: in a salt it's usually smaller, and in an alloy it also counts how the atoms share the space.", "Our own script averages the atoms' charges, and gives any maximum of the density on a bond between two like atoms of a non-metal or metalloid to those atoms.", "The remaining notes are on the crystal's structure and ground state.", "In our tests on compounds of Rh, Ir, Pd, Pt or Au with oxygen or a halogen, the gap in r²SCAN was typically 30 to 50% narrower than HSE06's, which may itself be too wide."], "structure": {"cell": {"a": 5.629, "c": 5.488}, "sites": [["K", "1a", 0, 0, 0], ["Na", "1d", "1/3", "2/3", 0.5], ["Pd", "1f", "2/3", "1/3", 0.5], ["F", "6l", 0.3895, 0.0487, 0.6978]], "relaxed_in": "r²SCAN", "starting_structure": "a calculated one from the Alexandria database"}, "values": {"mean_charges_e": {"K": 0.93, "Na": 0.91, "Pd": 1.9, "F": -0.62}, "mean_basin_volumes_Å3": {"K": 20.5, "Na": 8.3, "Pd": 10.4, "F": 17.0}}, "ground_state": {"method": "r²SCAN", "program": "our DFT code", "energy_above_hull_meV_per_atom": 20, "magnetic_order": "none"}, "notes_on_the_results": {"notes": ["The basins leave out 6% of the cell, where the density is under 0.001 electrons per bohr³."]}, "run_times": {"this_property": ["Our DFT code, r²SCAN single point with Bader charges (9 atoms, 7×7×7 k-mesh): 27 s on 4 vCPUs (Intel Xeon)."]}}